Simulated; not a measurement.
{"material": "amorphous Zn₇₈W₁₅In₇ oxide", "family": "amorphous oxide semiconductors", "design": {"base": "Zn", "second": "In", "second_percent": 7, "third": "W", "third_percent": 15, "fourth": null, "fourth_percent": 0}, "nominal_atomic_percent": {"In": 3.0, "O": 57.17, "W": 6.42, "Zn": 33.4}, "method": "One cell of this glass, which learned potentials quenched from the melt and DFT then relaxed. One cell's values scatter about the glass's. Springs kept the hot anions from pairing. So fast a quench leaves more disorder than a real glass has, and the composition may really crystallise or unmix. VASP then calculated the cells in r²SCAN+rVV10 at one k-point, without spin. A learned potential proposes how the ions follow a strain or a field, and directions in which it slides are pinned. That can leave one cell's modulus a fifth too high. The moduli are Voigt's averages, an upper bound. Neighbours are counted within 1.32 times the cation's usual distance to its three nearest anions, and their means are over the cations. The mean bond length averages each kind of bond's median. The formation energy is from the elements' crystals and molecules, with no correction. The electrons' responses are plain r²SCAN's. The spectrum is of independent electrons on a finer mesh, with the empty bands raised by HSE06's shift. Tauc's line is fitted where α is 30,000 to 200,000 per cm, and no gap is given where it ends well below the cells' lowest transitions. The index is at 633 nm, from ε∞ in a finite field, with that spectrum's dispersion.", "check_against_measurements": {"summary": "Against measurements on dense films and bulk glasses of oxides and oxynitrides, this method's mean error, and its root-mean-square error in a change, were: density 1% low and 5% (45 cases); Young's modulus 18% low and 21% (29 cases); index 1% high and 3% (34 cases); dielectric constant κ 3% low and 37% (76 cases); Tauc gap 13% low and 23% (31 cases, and 1 with no value). Over amorphous materials of all sorts, they were 1% high and 2% for 50 bond lengths, and 1% high and 13% for 53 coordination numbers. No formation energy or thermal conductivity was compared.", "properties": {"density": {"bar": "met", "least_change_taken_as_resolved": "12%"}, "Young's modulus": {"bar": "missed, with an error in a change of 21% (23% among films), against a bar of 11% and 64% for predicting no change", "least_change_taken_as_resolved": "26%"}, "refractive index": {"bar": "missed, with an error in a change of 4.1% among films, against a bar of 3.5% and 19% for predicting no change", "least_change_taken_as_resolved": "7%"}, "dielectric constant κ": {"bar": "missed, with an error in a change of 37% (45% among films), against a bar of 15% and 90% for predicting no change", "least_change_taken_as_resolved": "57%"}, "mean bond length": {"bar": "missed, with an error in a change of 2.7% among films, against a bar of 2% and 22% for predicting no change", "least_change_taken_as_resolved": "4%"}, "mean coordination number": {"bar": "missed, with an error in a change of 13% (15% among films), against a bar of 10% and 69% for predicting no change", "least_change_taken_as_resolved": "17%"}}}, "atoms_in_the_cell": {"In": 2, "O": 58, "W": 7, "Zn": 34}, "density_g_per_cm3": 6.305, "youngs_modulus_gpa": 87.041, "mean_coordination": 4.651, "mean_bond_length_angstrom": 1.982, "formation_energy_ev_per_atom": -1.774, "bulk_modulus_gpa": 96.851, "shear_modulus_gpa": 32.232, "failures": [], "structure_from_the_learned_potential": {"cubic_cell_side_angstrom": 10.748, "positions_angstrom": {"In": [[8.998, 8.698, 1.501], [9.311, 1.055, 1.106]], "O": [[0.577, 4.927, 1.718], [1.149, 8.775, 7.808], [8.564, 6.975, 8.049], [7.166, 4.626, 2.864], [1.512, 3.35, 9.487], [3.398, 5.146, 1.061], [8.434, 6.362, 0.933], [8.666, 4.933, 6.14], [7.266, 1.7, 1.842], [3.005, 9.796, 6.126], [2.275, 6.242, 9.296], [6.259, 3.314, 7.819], [4.24, 2.586, 10.043], [5.031, 5.817, 3.878], [8.344, 7.209, 4.407], [9.574, 3.097, 8.188], [3.966, 8.474, 8.262], [1.728, 7.442, 0.81], [10.13, 0.812, 6.124], [4.139, 0.416, 8.208], [0.337, 7.15, 5.158], [6.441, 3.625, 0.256], [3.219, 6.484, 6.208], [1.667, 0.791, 7.687], [10.197, 5.1, 9.853], [10.129, 4.06, 3.992], [0.503, 9.698, 4.307], [2.064, 4.101, 3.922], [6.494, 0.31, 6.589], [1.651, 2.42, 1.639], [5.396, 0.22, 4.039], [4.616, 2.471, 2.048], [3.33, 3.534, 7.157], [2.637, 10.14, 2.322], [5.794, 6.263, 6.677], [10.383, 7.754, 2.715], [8.647, 9.956, 3.837], [10.661, 10.185, 1.389], [9.415, 3.184, 0.626], [2.258, 10.01, 9.868], [9.979, 8.07, 10.277], [7.984, 10.226, 0.635], [6.693, 1.211, 9.813], [4.217, 8.085, 0.493], [4.858, 5.96, 9.689], [9.283, 8.824, 6.208], [5.121, 0.112, 0.856], [10.465, 1.39, 10.023], [4.983, 3.227, 4.974], [10.353, 1.793, 2.916], [0.686, 5.41, 7.081], [3.078, 7.712, 3.783], [9.063, 10.309, 8.385], [6.866, 8.31, 2.221], [2.311, 1.388, 4.382], [6.651, 8.412, 9.587], [5.519, 8.43, 5.08], [7.938, 2.354, 5.173]], "W": [[5.942, 1.821, 0.673], [2.82, 9.815, 8.02], [10.453, 3.245, 9.759], [4.295, 7.078, 4.88], [3.304, 6.558, 10.74], [9.896, 8.432, 4.528], [0.778, 3.573, 2.813]], "Zn": [[8.222, 4.068, 4.321], [1.513, 7.22, 6.755], [5.831, 1.397, 8.08], [3.423, 9.97, 0.612], [8.097, 7.107, 9.926], [5.315, 3.958, 3.177], [2.189, 4.763, 8.057], [10.587, 5.271, 5.357], [3.143, 3.2, 0.748], [2.968, 2.079, 8.535], [1.651, 8.375, 2.63], [5.406, 4.125, 9.435], [3.02, 2.92, 5.29], [9.315, 1.133, 4.415], [4.89, 10.156, 5.821], [3.774, 0.782, 3.162], [7.576, 10.16, 9.502], [9.73, 5.485, 7.938], [9.885, 8.524, 8.195], [1.301, 0.296, 5.657], [6.17, 1.686, 5.015], [5.118, 4.407, 6.581], [5.525, 7.289, 8.36], [8.382, 10.577, 6.55], [7.306, 6.555, 2.84], [6.01, 8.972, 0.627], [8.005, 3.255, 6.956], [8.003, 4.459, 1.067], [0.715, 9.247, 10.633], [10.649, 6.418, 0.584], [6.713, 9.618, 3.62], [7.66, 6.662, 6.224], [1.042, 0.407, 2.74], [10.528, 0.801, 8.07]]}}, "structure_relaxed_by_dft": {"cubic_cell_side_angstrom": 10.712, "positions_angstrom": {"In": [[8.937, 8.653, 1.52], [9.268, 1.038, 1.11]], "O": [[0.583, 4.89, 1.682], [1.129, 8.757, 7.788], [8.501, 6.951, 8.016], [7.141, 4.59, 2.851], [1.524, 3.361, 9.481], [3.403, 5.13, 1.076], [8.389, 6.362, 0.944], [8.645, 4.915, 6.115], [7.246, 1.689, 1.857], [2.98, 9.742, 6.111], [2.25, 6.231, 9.267], [6.262, 3.324, 7.782], [4.241, 2.572, 9.994], [5.054, 5.817, 3.856], [8.309, 7.185, 4.375], [9.555, 3.064, 8.153], [3.934, 8.42, 8.263], [1.72, 7.427, 0.807], [10.087, 0.816, 6.106], [4.148, 0.389, 8.191], [0.35, 7.123, 5.146], [6.405, 3.637, 0.273], [3.213, 6.435, 6.21], [1.679, 0.807, 7.642], [10.106, 5.076, 9.83], [10.115, 4.039, 3.977], [0.505, 9.668, 4.285], [2.092, 4.093, 3.883], [6.47, 0.312, 6.576], [1.654, 2.371, 1.624], [5.362, 0.222, 4.023], [4.583, 2.458, 2.03], [3.338, 3.512, 7.134], [2.636, 10.099, 2.317], [5.755, 6.254, 6.612], [10.353, 7.707, 2.704], [8.623, 9.916, 3.785], [10.604, 10.133, 1.395], [9.369, 3.154, 0.626], [2.219, 10.022, 9.833], [9.932, 8.034, 10.238], [7.938, 10.179, 0.629], [6.709, 1.249, 9.779], [4.203, 8.07, 0.495], [4.844, 5.949, 9.653], [9.242, 8.797, 6.184], [5.096, 0.123, 0.819], [10.443, 1.383, 10.007], [4.967, 3.219, 4.941], [10.319, 1.794, 2.9], [0.69, 5.383, 7.075], [3.085, 7.693, 3.804], [9.04, 10.279, 8.367], [6.814, 8.279, 2.218], [2.287, 1.385, 4.363], [6.616, 8.401, 9.533], [5.527, 8.417, 5.09], [7.918, 2.337, 5.147]], "W": [[5.926, 1.828, 0.678], [2.81, 9.778, 8.009], [10.423, 3.231, 9.733], [4.31, 7.052, 4.899], [3.297, 6.541, 10.706], [9.866, 8.389, 4.509], [0.789, 3.542, 2.794]], "Zn": [[8.206, 4.056, 4.303], [1.521, 7.196, 6.75], [5.802, 1.419, 8.06], [3.402, 9.949, 0.598], [8.052, 7.089, 9.895], [5.277, 3.955, 3.142], [2.214, 4.75, 8.032], [10.577, 5.234, 5.35], [3.113, 3.196, 0.713], [2.962, 2.065, 8.515], [1.667, 8.332, 2.641], [5.405, 4.124, 9.39], [3.004, 2.92, 5.271], [9.283, 1.115, 4.387], [4.856, 10.136, 5.808], [3.753, 0.811, 3.132], [7.53, 10.152, 9.456], [9.694, 5.485, 7.916], [9.846, 8.492, 8.174], [1.295, 0.288, 5.645], [6.151, 1.684, 4.982], [5.114, 4.39, 6.542], [5.512, 7.268, 8.315], [8.351, 10.553, 6.534], [7.219, 6.521, 2.833], [5.988, 8.959, 0.619], [8.015, 3.218, 6.929], [7.996, 4.451, 1.066], [0.715, 9.192, 10.621], [10.603, 6.394, 0.596], [6.679, 9.576, 3.628], [7.632, 6.643, 6.186], [1.035, 0.39, 2.735], [10.513, 0.781, 8.058]]}}, "run_times": ["melt and quench on the learned potential PET-MAD-S 1.6, 6 runs (100 to 102 atoms): 8,297 to 13,241 s each on 4 vCPUs (AMD EPYC).", "r²SCAN+rVV10 relaxation in VASP, 6 runs (100 to 102 atoms): 940 to 3,463 s each on 16 vCPUs (AMD EPYC, Intel Xeon).", "r²SCAN response to a field in VASP, 4 runs (100 to 102 atoms): 2,902 to 5,295 s each on 16 vCPUs (AMD EPYC).", "r²SCAN+rVV10 force constants in VASP, 4 runs (100 to 102 atoms): 1,391 to 2,257 s each on 16 vCPUs (AMD EPYC, Intel Xeon).", "r²SCAN+rVV10 elastic constants in VASP, 6 runs (100 to 102 atoms): 2,156 to 3,887 s each on 16 vCPUs (AMD EPYC, Intel Xeon).", "HSE06 levels in VASP, 4 runs (100 to 102 atoms): 295 to 433 s each on 16 vCPUs (AMD EPYC, Intel Xeon).", "r²SCAN optical spectrum in VASP, 4 runs (100 to 102 atoms): 1,368 to 2,425 s each on 16 vCPUs (AMD EPYC, Intel Xeon)."]}